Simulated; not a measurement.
{"property": "formation energy and charge levels of a defect in a 2D semiconductor or insulator", "host": "monolayer SnS₂ (1T)", "formula": "SnS2", "defect": "Cl on a site of S", "symbol": "Cl_S", "series": ["Atoms on a site of S, in monolayer SnS₂, with what is put in changing", "Monolayers with Cl on the site of an anion, with the host changing"], "method": "Plane-wave PAW DFT in our DFT code, on a free-standing monolayer that repeats only in its plane, with no symmetry and no vibrations. r²SCAN+rVV10 made 61 rough relaxations in a cell of 36 sites at one k-point, from different sites, remade bonds, random moves and net spins, and from the lowest neutral shapes among 120 relaxations in the learned potential PET-MAD and in another. r²SCAN+rVV10 relaxed the lowest few at each charge in the main cell of 108 sites at Γ, and HSE06, which has no dispersion here, relaxed the lowest few of those, and each charge's shape at the next. r²SCAN+rVV10 also tried HSE06's lowest. rev-vdW-DF2 relaxed only r²SCAN+rVV10's lowest, or failing that HSE06's. Each of these three functionals has its own lattice, which is held. Forces were brought under 0.025 eV/Å. The charges from −2 to +2 were tried. The screened hybrid is a single point on HSE06's structure. It is r²SCAN with a share of exact exchange that follows the sheet's calculated screening, from 13% at short range to 100% at long range. Spin–orbit coupling is only in the values that name it, which are single points with any moment along the normal. Each listed charge's lowest state in the main cell was tested by our DFT code's search for lower electronic states. A charged cell is corrected to a lone defect by our own form of the dielectric-slab correction (after Komsa and others, Phys. Rev. X 4, 031044), with r²SCAN+rVV10's static polarisabilities and the far atoms' potentials.", "lab_check_and_known_error": "This kind missed its lab check for levels, sites and ionisation energies, and passed it for the type of doping. The levels were measured by tunnelling in Mo and W dichalcogenides on substrates, while these sheets are free, and are themselves uncertain by 0.1 to 0.35 eV. With spin–orbit shifts added, HSE06's one-electron levels missed 21 measured depths by 0.30 eV on average (14% of the gap, against a mark of 10%), mostly by being shallower, and ordered 87% of clearly different pairs rightly. Its charge transition levels missed 12 by 0.29 eV (15%), the screened hybrid's by 0.27 (14%), and both ordered only 55% rightly. HSE06 had the measured type of doping in 24 of 26 cases, and the site, shape or spin in 10 of 14, some of them measured on thicker crystals, and two hosts' ionisation energies missed by 3% on average. Before doubtful measurements were set aside those were 25 of 29, 10 of 15 and, for three hosts, 6%. No formation energy was checked against a measurement. In r²SCAN+rVV10, and mostly in Mo and W dichalcogenides, a cell about twice as large moved formation energies and levels by 0.02 eV on average (under 1% of the mean energy or gap), though a shallow carrier's can move by 0.2. In that functional VASP repeated 49 formation energies to 0.02 eV on average (0.7% of their mean size), and 99 levels to under 0.01 eV (0.3% of the gap). In 59 cases from across this kind, a search with three times the starts found an HSE06 state that was over 0.1 eV lower (4% of a typical gap) at 10 of 195 charges, by up to 0.85 eV, though at none in a Mo or W dichalcogenide.", "definitions": "A defect counts as named while its guests stay near their sites and no other atom leaves its own by most of a bond. Other defects of the same atoms, such as swaps, weren't searched in full. Charge transition levels are thermodynamic, between the lowest shapes and spins found at each charge, and include the weakly screened energy of charging a sheet in vacuum. Of the band gaps, only the screened hybrid's and G₀W₀'s have that energy too, so a level just beyond another method's edge (a negative depth) can be inside a free sheet's gap. The screened hybrid's depths can be a few tenths of an eV too large, as its gap is mostly wider than G₀W₀'s and lacks spin–orbit coupling. A substrate or a dielectric would narrow the gap, and make donors and acceptors shallower. A carrier spreads over the cell if its mean weight on the outer half of the atoms is over 60% of that on all. A charge that is only such a carrier isn't counted, and a method that doesn't hold a charge has no value for its levels. A defect that is positive at mid-gap acts as a donor, and one that is negative as an acceptor, while a neutral one may still be a deep trap. There two charges are given where a level lies within 0.1 eV, and a neutral defect's spread carrier counts as given up. The screening length is 2π times the in-plane polarisability. One-electron levels are Kohn–Sham eigenvalues above that method's valence band, aligned by the far atoms with no charge correction. They're among the ten bands on either side of the last filled one, less those that spread over the cell. Without spin or spin–orbit coupling each holds two electrons. HSE06's solid reservoirs have r²SCAN+rVV10's cells, which are scaled to its own minimum unless they hold layers, chains or molecules. In a limit that is rich in one of the host's elements, the monolayer sets the other's, and no further compound is considered. A method in which the monolayer is unstable against its elements has no such limits. Heights count from the bent sheet, and nearest atoms are in Å from the defect's middle, with z along the normal. Moments are Hirshfeld's. A small v is a vacancy.", "notes": ["At the charge +2, r²SCAN+rVV10 didn't hold a further hole at the defect.", "At the charge -2, r²SCAN+rVV10 didn't hold a further electron at the defect."], "host_values": {"lattice_constants_Å": {"HSE06": [3.66], "r²SCAN+rVV10": [3.655], "rev-vdW-DF2": [3.683]}, "bonds_in_HSE06_Å": {"Sn–S": [2.56]}, "band_gap_eV": {"HSE06": 2.52, "screened hybrid": 3.58, "r²SCAN+rVV10": 1.95, "rev-vdW-DF2": 1.48, "r²SCAN+rVV10 with spin–orbit coupling": 1.96, "G₀W₀ from r²SCAN, on HSE06's structure": 3.38}, "valence_band_from_the_vacuum_eV": {"HSE06": -7.44, "screened hybrid": -8.03, "r²SCAN+rVV10": -7.11, "rev-vdW-DF2": -6.95, "r²SCAN+rVV10 with spin–orbit coupling": -7.11}, "static_screening_length_in_r²SCAN+rVV10_Å": 46.2, "carriers_trapped_by_the_perfect_sheet": {"about": "In the same cells and methods, the sheet with no defect was searched for a pair of holes or of electrons that traps itself, from joined atoms and broken bonds, and in HSE06 for a single carrier, from a few distortions. A positive depth means that they are lower trapped than in the band, and a negative one that the state is metastable. No barrier to trapping was calculated, and none of this was checked against a measurement.", "states": [{"carriers": "two holes", "structure_in_HSE06": "Of the host's atoms, these have drawn together: S–S from 3.66 to 2.11 Å. Of the host's atoms, these have drawn apart: S–Sn from 2.56 to 3.73 Å and S–Sn from 2.56 to 3.74 Å. The sheet bends by 0.2 Å across the cell.", "transition": "(+2/0)", "above_the_valence_band_eV": {"HSE06": 0.08, "screened hybrid": 0.51, "r²SCAN+rVV10": -0.37}}]}, "formation_energy_eV_per_formula_unit": {"HSE06": -1.36, "r²SCAN+rVV10": -1.38, "rev-vdW-DF2": -1.11}}, "formation_energy_when_neutral_eV": {"caution": "Some of these results are doubtful; see the notes after them.", "from Cl₂ gas and α-S": {"HSE06": 0.08, "r²SCAN+rVV10": -0.31, "rev-vdW-DF2": -0.55}, "on the two limits": "They are lower bounds, since a guest's own compounds with the host's elements may form first, which can raise them by several eV.", "Sn-rich, with Cl from Cl₂ gas": {"HSE06": -0.6, "r²SCAN+rVV10": -1.0, "rev-vdW-DF2": -1.1}, "S-rich, with Cl from Cl₂ gas": {"HSE06": 0.08, "r²SCAN+rVV10": -0.31, "rev-vdW-DF2": -0.55}, "notes_on_the_results": {"caution": ["A carrier spreads over the cell, so this value depends on the cell's size. In r²SCAN+rVV10 it moves by +0.18 eV from Γ to the zone's boundary."]}}, "charge_with_the_Fermi_level_at_mid_gap": {"HSE06": "+1", "screened hybrid": "+1", "r²SCAN+rVV10": "+1", "rev-vdW-DF2": "+1"}, "charges_stable_within_the_gap": {"HSE06": [1, 0], "screened hybrid": [1, 0, -1]}, "charge_transition_levels": [{"transition": "(+1/0)", "caution": "Some of these results are doubtful; see the notes after them.", "from_the_vacuum_eV": {"HSE06": -5.35, "screened hybrid": -5.34, "r²SCAN+rVV10": -5.56, "rev-vdW-DF2": -5.85, "r²SCAN+rVV10 with spin–orbit coupling": -5.55}, "above_the_valence_band_eV": {"HSE06": 2.09, "screened hybrid": 2.69, "r²SCAN+rVV10": 1.56, "rev-vdW-DF2": 1.1, "r²SCAN+rVV10 with spin–orbit coupling": 1.56}, "below_the_conduction_band_eV": {"HSE06": 0.43, "screened hybrid": 0.9, "r²SCAN+rVV10": 0.4, "rev-vdW-DF2": 0.38, "r²SCAN+rVV10 with spin–orbit coupling": 0.39}, "notes_on_the_results": {"caution": ["A carrier spreads over the cell, so this is a shallow, band-like level whose depth is mostly set by the cell's size, above all in the screened hybrid. In r²SCAN+rVV10 it moves by +0.17 eV from Γ to the zone's boundary."]}}, {"transition": "(0/-1)", "caution": "Some of these results are doubtful; see the notes after them.", "from_the_vacuum_eV": {"HSE06": -4.86, "screened hybrid": -4.91}, "above_the_valence_band_eV": {"HSE06": 2.58, "screened hybrid": 3.12}, "below_the_conduction_band_eV": {"HSE06": -0.06, "screened hybrid": 0.47}, "notes_on_the_results": {"caution": ["A carrier spreads over the cell at one of the two charges, so this value depends on the cell's size."]}}], "agreement_of_the_methods": "HSE06, r²SCAN+rVV10 and rev-vdW-DF2 disagree on the sign of the formation energy from the elements, and span 0.63 eV, or 115% of the largest. HSE06, screened hybrid, r²SCAN+rVV10 and rev-vdW-DF2 agree on its charge at mid-gap. From the vacuum, the 4 functionals' (+1/0) levels span 0.51 eV, or 20% of HSE06's gap. From the vacuum, the 2 functionals' (0/-1) levels span 0.05 eV, or 2% of HSE06's gap.", "states": [{"charge": 1, "method": "HSE06", "net_spin_μB": 0, "structure": "One Cl lies 0.09 Å outwards from a site of S, with 3 Sn at 2.76 Å.", "Bader_charges_e": ["Cl -0.64"], "one_electron_levels_in_the_gap_eV": {"HSE06": [], "r²SCAN+rVV10 with spin–orbit coupling": []}, "charge_correction_eV": 0.6, "nearest_atoms": ["Cl 0.00 0.00 1.51", "Sn 0.00 -2.24 -0.11", "Sn 1.94 1.12 -0.11", "Sn -1.94 1.12 -0.11", "S -1.79 -1.03 -1.43", "S 1.79 -1.03 -1.43", "S 0.00 2.07 -1.43", "S -1.83 3.13 1.41", "S 1.80 -3.15 1.41", "S 1.83 3.13 1.41", "S 3.63 0.02 1.41", "S -1.80 -3.15 1.41", "S -3.63 0.02 1.41"]}, {"charge": 0, "method": "HSE06", "net_spin_μB": 1, "structure": "One Cl lies 0.10 Å outwards from a site of S, with 3 Sn at 2.77 Å.", "Bader_charges_e": ["Cl -0.65"], "electrons_spread_over_the_cell": 1, "one_electron_levels_in_the_gap_eV": {"HSE06": [], "r²SCAN+rVV10 with spin–orbit coupling": []}, "nearest_atoms": ["Cl 0.00 0.00 1.52", "Sn 0.00 -2.23 -0.10", "Sn 1.94 1.12 -0.10", "Sn -1.94 1.12 -0.11", "S 0.00 2.06 -1.43", "S 1.78 -1.02 -1.43", "S -1.78 -1.02 -1.44", "S -1.85 3.13 1.42", "S 1.79 -3.16 1.42", "S -1.78 -3.16 1.42", "S 1.85 3.13 1.42", "S 3.64 0.04 1.42", "S -3.63 0.04 1.42"]}, {"charge": -1, "method": "HSE06", "net_spin_μB": 0, "structure": "One Cl lies 0.21 Å outwards and 0.44 Å sideways from a site of S, with 2 Sn at 2.70 Å. From it, that site's other neighbours are 1 Sn at 2.98 Å. The sheet bends by 0.1 Å across the cell.", "Bader_charges_e": ["Cl -0.65"], "one_electron_levels_in_the_gap_eV": {"HSE06": ["0.16: filled, 93% on S, 7% on Sn", "1.75: filled, 62% on S, 33% on Sn"]}, "charge_correction_eV": 0.59, "nearest_atoms": ["Cl 0.00 0.00 1.69", "Sn -2.27 1.31 0.28", "Sn -0.40 -2.01 -0.07", "Sn 1.54 1.35 -0.07", "S 1.45 -2.98 1.39", "S 3.31 0.23 1.39", "S 1.41 -0.82 -1.43", "S -0.27 2.39 -1.38", "S -2.21 -0.96 -1.38", "S 1.50 3.37 1.50", "S -2.17 -2.99 1.50", "S -2.21 3.71 1.66", "S -4.32 0.06 1.66"]}], "run_times": ["r²SCAN+rVV10 single point in our DFT code (36 atoms): 12 s on 4 vCPUs (AMD EPYC).", "r²SCAN+rVV10 rough relaxations of the search, up to eight in turn, in our DFT code, 18 runs (36 atoms): 35 to 878 s each on 4 vCPUs (AMD EPYC, Intel Xeon).", "relaxations with a learned potential, and not DFT (36 atoms): 6 s on one shared H100.", "relaxations with the learned potential PET-MAD, and not DFT (36 atoms): 53 s on 16 vCPUs (Intel Xeon).", "r²SCAN+rVV10 single point in our DFT code, 4 runs (108 atoms): 27 to 92 s each on 16 vCPUs (AMD EPYC).", "r²SCAN+rVV10 relaxation in our DFT code, 11 runs (108 atoms): 63 to 385 s each on 16 vCPUs (AMD EPYC, Intel Xeon).", "HSE06 single point in our DFT code (108 atoms): 14 s on one H100.", "HSE06 relaxation in our DFT code, 2 runs (108 atoms): 116 to 250 s each on 16 vCPUs (AMD EPYC).", "HSE06 relaxation in our DFT code (108 atoms): 20 s on one H200.", "HSE06 relaxation in our DFT code, 2 runs (108 atoms): 22 to 24 s each on one H100.", "HSE06 search for a lower electronic state in our DFT code, 2 runs (108 atoms): 23 to 30 s each on one H200.", "r²SCAN+rVV10 search for a lower electronic state in our DFT code, 2 runs (108 atoms): 81 to 159 s each on 16 vCPUs (AMD EPYC).", "screened hybrid single point in our DFT code (108 atoms): 26 s on one H200.", "screened hybrid single point with a search for a lower electronic state in our DFT code, 2 runs (108 atoms): 30 to 79 s each on one H200.", "rev-vdW-DF2 single point in our DFT code (108 atoms): 23 s on 16 vCPUs (AMD EPYC).", "rev-vdW-DF2 relaxation with a search for a lower electronic state in our DFT code, 3 runs (108 atoms): 64 to 121 s each on 16 vCPUs (AMD EPYC).", "r²SCAN+rVV10 spin–orbit single point in our DFT code (108 atoms): 13 s on one H200.", "r²SCAN+rVV10 spin–orbit single point with a search for a lower electronic state in our DFT code (108 atoms): 13 s on one H200.", "r²SCAN+rVV10 spin–orbit single point with a search for a lower electronic state in our DFT code (108 atoms): 25 s on one H100.", "HSE06 search for a lower electronic state in our DFT code (108 atoms): 34 s on one H100.", "screened hybrid single point with a search for a lower electronic state in our DFT code (108 atoms): 34 s on one H100."]}